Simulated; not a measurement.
{"formula": "SiO2", "space_group": "P4_12_12", "property": "point defect", "of": {"defect": "Si vacancy"}, "method": {"name": "r²SCAN supercell at one k-point, searched from several starting structures in PBEsol, corrected for its size, and set against HSE06's band edges", "program": "VASP 6.6.1, with our DFT code for the band edges and the permittivity, and pydefect 0.10.1 for the correction", "known_error": "This sort of defect wasn't checked systematically, but donors' levels deeper than 0.1 eV were 0.4 eV from measured ones on average, and anion vacancies' 0.6 eV; formation energies were 0.5 eV off for Schottky and Frenkel pairs, nearly all in halides, and a like calculation of neutral oxygen vacancies was 0.8 eV off."}, "notes": ["Charges from +2 to −4 were calculated, in a supercell of 48 atoms whose images lie 9.9 Å apart. There, at one mean-value k-point, away from Γ, VASP relaxed 23 defect structures with PBEsol, and then, with r²SCAN, the best at each charge that the defect held. A relaxation stops, often at its first step in the second functional, once it is predicted to gain under 4 meV more in the first or 8 meV in the second, and that gain is counted. One that runs out of steps may have up to 50 meV left. The size correction (after Kumagai and Oba) uses a static permittivity of 3.8 to 4.0 by axis.", "The remaining notes are on the crystal's structure and ground state.", "A real form can lie above another if it is made at high pressure or temperature. DFT can also misrank two forms, as r²SCAN puts rutile above anatase, and hcp Co above bcc.", "The gap in r²SCAN is typically 20 to 30% too narrow, by our tests."], "caution": "Some of these results are doubtful; see the notes after them.", "structure": {"cell": {"a": 4.984, "c": 6.926}, "sites": [["Si", "4a", 0.1982, 0.1982, 0], ["O", "8b", 0.1081, 0.7616, 0.4309]], "relaxed_in": "r²SCAN", "starting_structure": "a measured one from the Crystallography Open Database"}, "values": {"stable_charges": null, "transition_levels": null, "formation_energy_with_fermi_level_at_valence_band_top_eV": null, "formation_energy_with_fermi_level_in_mid_gap_eV": null}, "ground_state": {"method": "r²SCAN", "program": "our DFT code", "energy_above_hull_meV_per_atom": 7, "magnetic_order": "none"}, "notes_on_the_results": {"notes": ["The band edges are HSE06's, by our DFT code, 7.5 eV apart. Aligned by the mean electrostatic potential, HSE06's valence-band top lies 0.87 eV below r²SCAN's, and its conduction-band bottom 0.28 eV above r²SCAN's, whose gap is 6.35 eV with the supercell's settings. Unless it is said below, a deep level stays put while those edges move, so its depth changes by that edge's shift.", "The defect's levels aren't settled, since at a charge of +1, 0, −1, −2 and −4 the whole cell rearranged. Started from the same rearrangement, the perfect supercell gains nothing that matters in PBEsol, so the rearrangement is the defect's own, and reaches too far for this cell.", "The study goes on without counting those runs of the defect, so none of the numbers below is settled. That leaves no calculated state at a charge of +1, −1, −2 and −4, though one there may be stable. It may lie far lower, so any formation energy below may be far too high, and any charge beyond those that were calculated is a guess. As the Fermi level rises through the gap, the defect's charge goes from +2 to 0. (+2/0) isn't settled: at a charge of +1, a state that holds its electron may be missing. Whatever that state's energy, the charges +2 and 0 cross 1.27 eV above the valence-band top and 6.24 eV below the conduction-band bottom. The charge of 0 may not be stable at all, since the state at a charge of +1 may lie lower.", "At a charge of 0, one O atom nearby moves 2.0 Å, into the empty site, and then has 3 O at 1.61 to 1.95 Å. At a charge of +2, one O atom nearby moves 1.8 Å, into the empty site, and then has 3 O at 1.46 to 1.56 Å, while one other O atom moves 1.0 Å.", "Formation energy, not settled: 10.52 eV with the Fermi level in mid-gap (7.99 eV at the valence-band top and 10.52 eV at the conduction-band bottom), under the conditions of growth that favour the defect most, with a chemical potential, counted from the element at 0 K, of −6.84 eV for Si, in equilibrium with O₂ gas at 1000 K and 1 bar. Under the conditions that favour it least, it costs 6.84 eV more.", "At a charge of +2, +1, 0, −1, −2 and −4 at least one starting structure didn't settle, or rearranged the whole cell, and is left out. At a charge of −2 or above, the vacancy's holes can bond the anions around it in many ways. So further starting structures brought those anions together, or moved one towards the empty site. The most promising new structures, if any, were also relaxed in r²SCAN, and count where it finds them clearly lower. A still lower one isn't ruled out.", "These further numbers aren't settled. States at a charge of +1, 0, −1, −2 and −4 aren't counted, since the whole cell rearranged. If they are counted, then by r²SCAN's own states, at +2, +1, 0, −1, −2 and −4, (+2/+1) lies 0.34 eV inside the valence band, (0/−4) lies 1.40 eV below the conduction-band bottom, the uncounted state at a charge of +1 misses being stable by 2.31 eV, the uncounted state at a charge of −1 misses being stable by 3.36 eV and the uncounted state at a charge of −2 misses being stable by 0.29 eV. The formation energy in mid-gap is then 5.34 eV, under the conditions of growth that favour the defect most.", "At a charge of 0 and +2 it has in effect become O on Si's site beside a vacancy of O. No barrier to that change was calculated, so a plain vacancy may persist, with other levels. Only the nearest neighbours are listed, so longer bonds may be left out.", "The remaining notes are on the crystal's structure and ground state.", "The crystal lies 7 meV per atom above another structure of this formula, a measured one (COD 9005017) in space group P3_221."]}, "run_times": {"this_property": ["Our DFT code, r²SCAN single point (12 atoms, 64 k-points): 9 s on 4 vCPUs (AMD EPYC).", "Our DFT code, HSE06 single point (12 atoms, 32 k-points): 9 s on 16 vCPUs (AMD EPYC).", "Our DFT code, r²SCAN single point with band energies (12 atoms, 108 k-points, bands at 4 k-points): 9 s on 4 vCPUs (AMD EPYC).", "Our DFT code, r²SCAN DFPT Γ-point phonons, permittivity and Born charges with their ground state (12 atoms, 64 k-points, further k-points of its own for the field's response): 19 s on 16 vCPUs (AMD EPYC).", "pydefect, finite-size charge corrections, 28 runs: 2 to 3 s each on 4 vCPUs, summing to 60 s.", "Its runs, timed or not, include those on the perfect crystal, and any on an element, but not those behind its hull of competing phases."]}}